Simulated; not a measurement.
{"formula": "TiO2", "space_group": "P4_2/mnm", "property": "the elastic constants, and the bulk, shear and Young's moduli", "method": {"name": "small strains, starting from the crystal as relaxed in r²SCAN+D3", "program": "our DFT code", "run_in": "r²SCAN+D3", "as_run": ["Our DFT code strained the relaxed crystal, in r²SCAN+D3."], "in_general": "The cell is strained slightly along each independent direction, its atoms are relaxed, and the elastic constants are read from the stresses, in the ground state's own method and magnetic order. The moduli are Hill's means for a dense polycrystal at 0 K. They say how a perfect crystal gives at first, and nothing of when it yields or breaks. Our DFT code, VASP or ABINIT gives the forces and stresses, and our own scripts fit the constants to them. Outside our DFT code they also relax the atoms, and they correct VASP's stress for its cutoff."}, "notes": ["Our DFT code strained the relaxed crystal, in r²SCAN+D3."], "caution": "Some of these results are doubtful; see the notes after them.", "values": {"bulk_modulus_in_GPa": 240, "shear_modulus_in_GPa": 119, "Young's_modulus_in_GPa": 307}, "structure": {"cell": {"a": 4.582, "c": 2.949}, "sites": [["Ti", "2a", 0, 0, 0], ["O", "4f", 0.3043, 0.3043, 0]], "relaxed_in": "r²SCAN+D3", "starting_structure": "a measured one from the Crystallography Open Database"}, "notes_on_the_results": {"notes": ["Elastic constants in GPa (atoms relaxed under strains of about 1%, x along a and y in the plane of a and b): C₁₁ = 295, C₁₂ = 208, C₁₃ = 168, C₃₃ = 523, C₄₄ = 129, C₆₆ = 243.", "A polycrystal, by Hill's mean: bulk modulus 240 GPa, shear modulus 119 GPa, Young's modulus 307 GPa, Poisson's ratio 0.29. The crystal is so anisotropic that the mean is only a rough guide, since Reuss's and Voigt's bounds put the shear modulus between 101 and 138 GPa."]}, "run_times": {"this_calculation": ["Our DFT code, r²SCAN+D3 relaxation in a fixed cell for the elastic constants, 5 runs (6 atoms, 300 k-points): from 4 s (1 step) to 21 s (4 steps) on 4 vCPUs (Intel Xeon), summing to 66 s."]}}